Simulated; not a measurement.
{"formula": "CaPd", "space_group": "Pm-3m", "property": "barrier to an atom's migration", "of": {"atom": "Ca", "mechanism": "vacancy", "path": "the easiest"}, "method": {"name": "r²SCAN in a supercell, on paths from nudged elastic bands in the learned potential PET-MAD", "program": "The DFT code, with UPET 0.3.1 and ASE 3.30 for the paths", "known_error": "For vacancies in eight pure metals in our tests, plain r²SCAN missed measured barriers by 0.12 eV on average."}, "notes": ["The barrier is the least energy, above the lowest form of one isolated vacancy, at which the hops that were found join into an endless path. The energy to make the vacancy, its binding to other defects, and zero-point motion are left out.", "The supercell has 54 atoms and repeats every 10.5 Å, with the crystal's lattice held. The vacancy is neutral, since the crystal is a metal.", "The potential's own figures, the neighbours at the saddle and the size corrections come from structures that the learned potential PET-MAD relaxed and DFT didn't. The potential was trained on r²SCAN.", "For the vacancy and the saddle, DFT's energy is that of a structure which the potential relaxed and DFT didn't, since DFT's forces on it were already small. Only hops between Ca's own sites were tried, though in an alloy a path through another element's may be lower.", "Each energy has its own size correction, for the strain between the defect and its periodic copies, which the potential finds in a cell of 216 atoms.", "The search follows a limited number of forms and hops, and can miss a lower path.", "Fixed settings of the search for hops, unless a run says otherwise: BFGS relaxes the defect's forms to 0.015 eV/Å or for 150 steps, whichever comes first. Each hop is first relaxed halfway along, in up to 5 of the roomiest ways past the atoms in between. Only hops that may bear on a barrier, and a few more, get a band, by one of those ways. Another way gets one only if its middle lies below that band's top, so a lower way can be missed. A band starts with 5 to 9 images between its ends, and has springs of 1 eV/Å² and the improved tangent. FIRE moves it to 0.3 eV/Å or for 25 steps, and then, with its top image climbing and looser limits for the others, to 0.04 eV/Å or for 80 steps. A band that passes a resting place is split there. A top image that hasn't settled is then moved on its own, by BFGS. A hop is given up if its ends relax to other places, if over 0.12 eV/Å is left on its top image, or if an atom jumps over 2.2 Å between images. In a larger cell BFGS relaxes each form and saddle to 0.01 eV/Å or for 110 steps, with a saddle kept from moving along its unstable mode, or along its band if none is found. It counts as lost there if its fastest atom's distance to one of its 4 nearest neighbours changes by over 0.3 Å. Any band still running 120 minutes into the search is stopped, and so is any relaxation at 180 minutes.", "Fixed settings of the denser bands in PET-MAD: up to 12 hops that still have no saddle, and may decide the easiest path or the barrier that was asked for, get such bands from two starts, and keep the lower. Those have 7 to 35 images between their ends, whatever number the run has set, and springs of 5 eV/Å². FIRE moves them whole for up to 250 steps, and only then do their top images climb, by BFGS. They are given up 220 minutes into the search, and in this potential the search's other two limits on time are 180 minutes longer than usual.", "Fixed settings of DFT's correction of a hop: it takes up to 10 quasi-Newton steps, which start from the potential's force constants and move no atom over 0.2 Å. They end once the next is predicted to change the energy by under 0.02 eV, or 0.06 after the last that is allowed, and that change is added. A saddle whose first forces reach 0.15 eV/Å (rms) is also tested by a step off it, if any step is left.", "The remaining notes are on the crystal's structure and ground state.", "A real form can lie above another if it is made at high pressure or temperature. DFT can also misrank two forms, as r²SCAN puts rutile above anatase, and hcp Co above bcc."], "structure": {"cell": {"a": 3.504}, "sites": [["Ca", "1a", 0, 0, 0], ["Pd", "1b", 0.5, 0.5, 0.5]], "relaxed_in": "r²SCAN", "starting_structure": "a calculated one from the Materials Project"}, "values": {"barrier_eV": 0.46, "path_crosses_the_crystal": "in all three directions", "hops_calculated_in_DFT": [{"between": "two Ca sites", "length_Å": 3.5, "direction": "along ⟨100⟩", "saddle_above_the_lowest_form_eV": 0.46}], "neighbours_of_the_moving_atom": {"at_the_limiting_saddle": "4 Pd at 2.87 Å and 8 Ca at 3.89 Å", "nearest_other_atom_there": "Pd at 3.93 Å", "nearest_Pd_there_had_they_not_moved": "2.48 Å", "nearest_Pd_when_it_is_on_its_lattice_site": "8 at 3.03 Å"}, "size_correction_in_the_barrier_eV": 0.13, "by_the_learned_potential_alone": {"barrier_eV": 0.5, "energies_along_the_limiting_hop_without_size_correction_eV": [0.0, 0.09, 0.25, 0.37, 0.23, 0.09, 0.0], "limiting_hop_bows_by_Å": 0.0}}, "ground_state": {"method": "r²SCAN", "program": "dft", "energy_above_hull_meV_per_atom": 11, "magnetic_order": "none"}, "notes_on_the_results": {"notes": ["On the potential's vacancy and saddle, r²SCAN found forces of 0.02 eV/Å (rms), for which the change from relaxing, under 0.02 eV, was only estimated.", "Of 2 candidate hops, the potential has a finished band for 1. Those with no finished band include one of 4.96 Å along ⟨110⟩, whose roughly relaxed middle lies at 3.52 eV.", "In the supercell the potential has 0.37 eV for the saddle that limits its own easiest path, and on the same structures, with no atom moved, a second potential, PET-OMat, has 0.27 eV.", "The remaining notes are on the crystal's structure and ground state.", "The crystal lies 11 meV per atom above another structure of this formula, one built by analogy with a form of EuPd, in space group Cmcm."]}, "run_times": {"this_property": ["The learned potential PET-MAD, relaxations and nudged elastic bands for a vacancy's hops, then single points of the smaller cell in PET-OMat (53 atoms, at least 1 path, minima and saddles relaxed again with 215 atoms): 2.2 min on 16 vCPUs (AMD EPYC).", "The learned potential PET-MAD, finite-difference Hessian to precondition DFT's steps, 2 runs (53 atoms): 49 to 50 s each on 4 vCPUs (AMD EPYC).", "r²SCAN single point, 2 runs (53 atoms, 54 k-points): 61 to 69 s each on 16 vCPUs (AMD EPYC).", "Together these used 77 vCPU-minutes."]}}